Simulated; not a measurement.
{"formula": "LaNi2SnN", "space_group": "Cmcm", "property": "relaxed structure and formation energy", "method": {"name": "r²SCAN", "program": "dft", "known_error": "On compounds other than oxides and halides in our tests, it missed measured formation enthalpies by 0.06 eV per atom and volumes by 1.6% on average. Its competing phases and elements may have used any of our builds. Put on one zero, their energies agreed within 0.13 meV per atom in nine of ten, but about one magnetic run in fifty ended in another state."}, "notes": ["A learned potential took the relaxation's first steps, and DFT finished it. No distortion of lower symmetry was looked for, except any that an order of spins or orbitals brings, so the crystal may be unstable against one.", "The values with spin–orbit coupling rest on a further run, with no atom moved. All the others leave it out.", "The hull is built from a list of measured and predicted phases of these elements, in the same method. Most of those were relaxed by a learned potential and then loosely by DFT, which in a few left the potential's cell as it was.", "In our tests the cohesive energies of 22 transition metals missed by 0.4 eV per atom on average, and a compound carries its elements' errors in proportion.", "The states at the Fermi level are averaged over about 0.1 eV.", "Our list of phases has no other structure of this formula, so none was compared."], "values": {"formation_energy_eV_per_atom": -0.64, "energy_above_hull_meV_per_atom": 94, "cohesive_energy_eV_per_atom": 4.9, "band_gap_eV": 0.0, "states_at_fermi_level_per_eV_per_atom": 0.55, "unenhanced_sommerfeld_coefficient_mJ_per_K2_per_mol_of_atoms": 1.3, "density_g_per_cm3": 7.9, "volume_Å3_per_atom": 16.35, "magnetic_order": "none", "formation_energy_with_spin_orbit_eV_per_atom": -0.641, "band_gap_with_spin_orbit_eV": 0.0, "states_at_fermi_level_with_spin_orbit_per_eV_per_atom": 0.55, "dimensions_of_bonding": 3, "is_polar": false, "nearest_neighbours_Å": {"Ni–N": 1.88, "Ni–Sn": 2.56, "La–N": 2.62}, "neighbours": {"La": "4 N at 2.62 Å, 8 Ni (4 at 3.19 and 4 at 3.26 Å), 3 Sn (1 at 3.26 and 2 at 3.38 Å) and 4 La (2 at 3.69 and 2 at 3.74 Å)", "Ni": "1 N at 1.88 Å, 3 Sn (1 at 2.56 and 2 at 2.57 Å), 3 Ni (1 at 2.89 and 2 at 3.12 Å) and 4 La (2 at 3.19 and 2 at 3.26 Å)", "Sn": "6 Ni (2 at 2.56 and 4 at 2.57 Å) and 3 La (1 at 3.26 and 2 at 3.38 Å)", "N": "2 Ni at 1.88 Å (180° apart) and 4 La at 2.62 Å [NNi₂La₄ octahedron]"}, "shortest_distances_of_other_pairs_Å": {"Sn–Sn": 3.74}, "lowest_mixture_of_other_formulas": [{"formula": "Ni3Sn2", "space_group": "Pnma", "share_of_atoms": 0.5, "formation_energy_eV_per_atom": -0.215, "structure_is_from": "the Materials Project"}, {"formula": "La2NiN2", "space_group": "I4/mmm", "share_of_atoms": 0.5, "formation_energy_eV_per_atom": -1.252, "structure_is_from": "Alexandria"}], "energy_above_that_mixture_meV_per_atom": 94}, "structure": {"cell": {"a": 3.737, "b": 12.169, "c": 7.192}, "sites": [["La", "4c", 0, 0.4665, 0.25], ["Ni", "8f", 0, 0.1513, 0.0494], ["Sn", "4c", 0, 0.7346, 0.25], ["N", "4a", 0, 0, 0]], "relaxed_in": "r²SCAN", "before_relaxation": {"source": "a calculated one from the Alexandria database", "space_group": "Cmcm", "cell": {"a": 3.735, "b": 12.27, "c": 7.241}, "sites": [["La", "4c", 0, 0.4678, 0.25], ["Ni", "8f", 0, 0.1506, 0.0489], ["Sn", "4c", 0, 0.7356, 0.25], ["N", "4a", 0, 0, 0]]}}, "notes_on_the_results": {"notes": ["Through its 4 N, La shares edges with 4 La, and corners with 4 La (La–N–La 180°). That count leaves out Ni and Sn.", "The formation energy is relative to double hcp La, ferromagnetic fcc Ni, grey Sn and N₂ molecules.", "No lower state came from starting with parallel or opposed spins. The first, coarse run had moments, which died in the relaxation."]}, "run_times": {"relaxation_and_ground_state": ["The learned potential PET-OMat, first guess at the structure, which DFT may not use (10 atoms): 9 s on 4 vCPUs (AMD EPYC).", "r²SCAN single point, 9 runs (10 atoms): from 13 s (240 k-points, light settings) to 65 s (240 k-points, spin-polarised, light settings) on 4 vCPUs (Intel Xeon), summing to 5.0 min.", "r²SCAN single point, 3 runs (spin-polarised, light settings): from 8 s (10 atoms, 240 k-points) to 26 s (20 atoms, 120 k-points) on 16 vCPUs, summing to 48 s.", "r²SCAN relaxation, 2 runs (10 atoms, 240 k-points, spin-polarised, 8 steps): 18 to 21 s each on 16 vCPUs (AMD EPYC).", "r²SCAN single point with band energies (10 atoms, 288 k-points, bands at 244 k-points): 7 s on 16 vCPUs (AMD EPYC).", "r²SCAN single point with density of states (10 atoms, 108 k-points, 864-point k-mesh for the density of states): 6 s on 16 vCPUs (AMD EPYC).", "r²SCAN+SOC single point with density of states (10 atoms, 108 k-points, 864-point k-mesh for the density of states): 19 s on 16 vCPUs (AMD EPYC).", "Together these used 52 vCPU-minutes."]}}